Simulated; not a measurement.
{"formula": "La2O3", "space_group": "Ia-3", "property": "band gap under pressure", "method": {"name": "r²SCAN, from cells of slightly less and more volume with the shape and atoms relaxed, at 0 K", "program": "dft", "known_error": "In our tests of r²SCAN on nine mostly stiff crystals without moments, the gap's dE/d ln V was on average 1.0 eV from the measured one and its dE/dP 7 meV per GPa, though a soft crystal's error per GPa can be many times that."}, "notes": ["The remaining notes are on the crystal's structure and ground state.", "The gap in r²SCAN is typically 20 to 30% too narrow, by our tests."], "caution": "Some of these results are doubtful; see the notes after them.", "structure": {"cell": {"a": 11.38}, "sites": [["La", "8a", 0, 0, 0], ["La", "24d", 0.2789, 0, 0.25], ["O", "48e", 0.102, 0.1392, 0.6285]], "relaxed_in": "r²SCAN", "starting_structure": "a calculated one from the Materials Project"}, "values": {"gap_slope_with_pressure_meV_per_GPa": 3.2, "gap_slope_with_log_volume_eV": -0.38, "least_direct_gap_slope_with_log_volume_eV": -1.05, "hydrostatic_bulk_modulus_GPa": 119}, "measured": ["Measured on La2O3 (P-3m1): bulk modulus 102 GPa (powder, high-pressure X-ray diffraction).", "Measured on La2O3 (A-type hexagonal, P-3m1): bulk modulus 113 GPa."], "ground_state": {"method": "r²SCAN", "program": "dft", "energy_above_hull_meV_per_atom": 0, "band_gap_eV": 3.88, "magnetic_order": "none"}, "notes_on_the_results": {"notes": ["With 2% less and more volume (steps of 0.02 in ln V), and the shape and atoms relaxed, the pressure changes by +2.48 and −2.27 GPa, which is a bulk modulus of 119 GPa.", "The r²SCAN gap changes by +6 meV when squeezed and by −9 meV when stretched, so dE/d ln V is −0.38 eV and dE/dP is 3.2 meV per GPa.", "The least direct gap changes by +18 meV when squeezed and by −23 meV when stretched, so its dE/d ln V is −1.05 eV and its dE/dP is 8.8 meV per GPa.", "A slope of under 1 eV in the volume is within the method's error, so even its sign is unsure."]}, "run_times": {"this_property": ["r²SCAN relaxation in a fixed cell, 3 runs (40 atoms, 4×4×4 k-mesh): from 33 s (4 steps) to 68 s (3 steps) on 16 vCPUs (AMD EPYC), summing to 2.3 min.", "r²SCAN single point with band energies, 3 runs (40 atoms, 3×3×3 k-mesh, bands at 18 k-points): 12 to 31 s each on 16 vCPUs, summing to 68 s.", "Together these used 54 vCPU-minutes."]}}